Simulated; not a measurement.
{"formula": "Cr3Ir7", "space_group": "C2/m", "property": "altermagnetism and spin splitting", "method": {"name": "r²SCAN", "program": "dft", "known_error": "Its classing of a given order agreed with a second analysis for all 137 antiferromagnets in our tests, so it is as sure as the calculated order and structure."}, "notes": ["The values leave out spin–orbit coupling.", "The remaining notes are on the crystal's structure and ground state.", "r²SCAN puts the magnetic metals Cr, Fe and Co too low in energy beside many of their compounds, so one that has been made can seem unstable, most of all where that element is among its competing phases.", "r²SCAN can give a metal moments that are too large, or that the real one lacks, and can choose the wrong order."], "structure": {"cell": {"a": 13.75, "b": 3.814, "c": 5.376, "beta": 101.77}, "sites": [["Cr", "2a", 0, 0, 0], ["Cr", "4i", 0.196, 0, 0.6021], ["Ir", "2c", 0, 0, 0.5], ["Ir", "4i", 0.2015, 0, 0.1051], ["Ir", "4i", 0.3986, 0, 0.6985], ["Ir", "4i", 0.4002, 0, 0.1991]], "relaxed_in": "r²SCAN", "starting_structure": "a calculated one from the Alexandria database"}, "values": {"is_altermagnet": false, "largest_spin_moment_within_a_sphere_μB": 2.54}, "ground_state": {"method": "r²SCAN", "program": "dft", "energy_above_hull_meV_per_atom": 9, "magnetic_order": "antiferromagnetic"}, "notes_on_the_results": {"notes": ["In the calculated order, spins are opposed in all of the Cr2–Cr2 pairs at 2.78 Å and in none of the Cr1–Cr2 pairs at 3.77 Å. An element's sites are numbered as they come in the structure. The real crystal's pattern can be another.", "It isn't an altermagnet, since a translation takes one spin's atoms to the other's, which makes the two spins' bands the same at every k-point. None of the orders that were searched is one."]}}